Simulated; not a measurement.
{"material": "amorphous Si₁O₁.₇₁N₀.₁₉ on monolayer MoS₂", "family": "amorphous insulators on monolayer channels", "design": {"channel": "MoS2", "host": "Si", "guest": null, "share": 0.4, "nitrogen": 0.1}, "what": "one periodic stack of amorphous Si₁O₁.₇₁N₀.₁₉ and monolayer MoS₂, with two interfaces", "formula": "Mo12H8N8O80S24Si44", "method": "A stack is periodic, with one perfect trigonal prismatic sheet of 12 formula units between the two faces of a film of the insulator. The film was melted and quenched alone by the learned potential PET-MAD, with every mass set to 25 u, and four hydrogens on each face, which extra anions balance (two H₂O in an oxide). Restraints kept it within 21 Å, the anions apart, and each hydrogen on an anion near its face. That potential, with D3's dispersion, laid the sheet on the film and set the stack's height. Then r²SCAN+rVV10 relaxed its atoms for up to about eight steps at Γ, and r²SCAN at one other k-point lined up the sheet and the film's middle by the potentials at their atoms. The insulator's edges are medians over 6 cells of the glass alone, which PET-MAD quenched and r²SCAN relaxed. They are from PBE0 with 1/ε∞ of exact exchange, in one snapshot of PET-MAD's zero-point and 300 K vibrations. The sheet is cut from the 2H crystal, as r²SCAN+rVV10 relaxes that. Its edges are the free sheet's in HSE06, each moved as spin–orbit coupling moves r²SCAN's. The code is our DFT code, but for the crystal, the spin–orbit shifts and the glass's ε∞, which are VASP's.", "check_against_measurements": {"summary": "This method failed its check, against 20 barriers for holes by photoemission on MoS₂ and WS₂ of one or more layers. A change of insulator was 1.31 eV off (root mean square), where 0.5 was allowed and predicting no change gives 1.28. The values were 1.0 eV off, and the worst, one each of TiO₂ and ZnO, 2.5 eV. Three changes of channel on silica were 0.95 eV off, against 0.57. Six conduction edges by internal photoemission were from 0.4 eV too low to 1.4 eV too high. These figures are from before hydrogen was tethered to the anions in the melt. The channel's gap, which the barrier for electrons subtracts, is unchecked, as are the density, the permittivity and the bonds.", "properties": {}}, "caveats": ["The barriers rest on the dipoles of the film's faces, which the potential and the assumed amount of hydrogen set, and the standard errors leave that out. The potential feels no long-range field, and nothing keeps a film unpolarised. So a stack's barriers are for the film's middle, between faces whose own can differ by 2 eV. An insulator that is grown on a sheet may meet it quite differently, and its screening of the sheet's gap isn't included.", "A stack has a gap if r²SCAN gives it over 0.3 eV at its one k-point. The others are averaged in, and the mean is unsound if they are the majority.", "By our own rule, a cell is partly crystallised if its cations' strongest Bragg peak is over half a perfect crystal's. Glassy ones have 0.15 to 0.4 of it, and some lie between.", "The hybrid's gaps of these glasses can miss those of real films by about 2 eV either way. Silica's is 9.9 eV against a measured 8.9 (Afanas'ev and Stesmans, 2000).", "The quick quench leaves defects in some films, such as molecules of water, or silicon with under four anions."], "against_photoemission": "This very pair wasn't compared. In the check's SiO₂ on monolayer MoS₂, the insulator's conduction edge over the channel's valence edge is 1.41 eV above one group's measured value. In the check's SiO₂ on multilayer MoS₂, the insulator's conduction edge over the channel's valence edge is 0.97 eV above one group's measured value. Nitrogen moves the valence edge, and this design may miss by another amount.", "this_stack": {"electron_barrier_ev": 2.735, "hole_barrier_ev": 3.723, "r2scan_gap_at_one_k_point_ev": 1.833}, "mean_of_all_stacks": {"electron_barrier_ev": 3.28, "hole_barrier_ev": 3.178, "percent_with_a_gap": 87.5}, "partly_crystallised": false, "strongest_bragg_peak_of_the_cations": 0.184, "closest_pair_across_without_hydrogen": {"atoms": "S–O", "angstrom": 3.07}, "hydrogens_on_no_anion": 0, "oxygens_with_two_or_more_hydrogens": 1, "silicons_with_under_four_anions": 1, "quench_ps": 13.8, "structure_from_learned_potential": {"lattice_angstrom": [[11.0, 0.0, 0.0], [-5.5, 9.526, 0.0], [0.0, 0.0, 27.18]], "sites_fractional": [["Mo", 0.1512, 0.635, 0.0627], ["S", 0.8175, 0.3012, 0.0054], ["S", 0.8155, 0.3014, 0.1192], ["Mo", 0.3162, 0.9679, 0.0631], ["S", 0.9853, 0.6353, 0.0052], ["S", 0.9843, 0.6347, 0.1188], ["Mo", 0.1514, 0.1337, 0.0637], ["S", 0.8174, 0.8016, 0.0056], ["S", 0.8187, 0.8021, 0.1201], ["Mo", 0.3164, 0.4665, 0.0638], ["S", 0.985, 0.1343, 0.0063], ["S", 0.9845, 0.1343, 0.1203], ["Mo", 0.483, 0.8022, 0.0635], ["S", 0.1501, 0.466, 0.0066], ["S", 0.1497, 0.4681, 0.1206], ["Mo", 0.484, 0.3018, 0.0634], ["S", 0.1513, 0.9691, 0.0058], ["S", 0.1501, 0.967, 0.1207], ["Mo", 0.6513, 0.6348, 0.0632], ["S", 0.3168, 0.3002, 0.0068], ["S", 0.3178, 0.301, 0.1212], ["Mo", 0.8171, 0.9677, 0.0631], ["S", 0.4825, 0.6348, 0.007], ["S", 0.4845, 0.6354, 0.1206], ["Mo", 0.6494, 0.1342, 0.0625], ["S", 0.318, 0.8031, 0.0064], ["S", 0.3167, 0.8019, 0.1205], ["Mo", 0.8173, 0.4687, 0.0621], ["S", 0.4826, 0.1352, 0.0057], ["S", 0.4838, 0.1351, 0.1203], ["Mo", 0.9854, 0.802, 0.0624], ["S", 0.6495, 0.4683, 0.0056], ["S", 0.6521, 0.4689, 0.1201], ["Mo", 0.9836, 0.3007, 0.0632], ["S", 0.6496, 0.9671, 0.0057], ["S", 0.6504, 0.969, 0.1202], ["O", 0.0785, 0.4342, 0.4092], ["N", 0.2767, 0.6255, 0.9093], ["Si", 0.3629, 0.9382, 0.3122], ["Si", 0.7323, 0.7271, 0.8603], ["O", 0.7798, 0.9301, 0.7151], ["Si", 0.2304, 0.1099, 0.2816], ["Si", 0.0771, 0.7562, 0.3595], ["N", 0.9421, 0.6736, 0.2319], ["N", 0.1637, 0.8172, 0.9046], ["Si", 0.911, 0.9354, 0.5786], ["O", 0.0044, 0.7458, 0.8181], ["O", 0.5918, 0.8473, 0.7865], ["O", 0.0177, 0.8255, 0.3191], ["O", 0.7642, 0.607, 0.3093], ["O", 0.5721, 0.3056, 0.3116], ["Si", 0.8723, 0.2438, 0.2586], ["O", 0.5608, 0.4769, 0.2409], ["Si", 0.104, 0.2255, 0.553], ["O", 0.6337, 0.4989, 0.5387], ["O", 0.7755, 0.7938, 0.5572], ["Si", 0.9785, 0.0307, 0.824], ["Si", 0.7138, 0.5558, 0.7708], ["O", 0.1595, 0.2837, 0.3611], ["Si", 0.7271, 0.9857, 0.7625], ["O", 0.8472, 0.2554, 0.4614], ["O", 0.7298, 0.0158, 0.3724], ["O", 0.415, 0.3145, 0.4923], ["O", 0.8522, 0.1128, 0.2226], ["Si", 0.8589, 0.4985, 0.6178], ["O", 0.4329, 0.6127, 0.7358], ["O", 0.7865, 0.4922, 0.8086], ["Si", 0.3376, 0.2034, 0.6136], ["Si", 0.146, 0.6432, 0.6423], ["O", 0.1712, 0.2978, 0.5016], ["O", 0.7313, 0.5811, 0.4081], ["O", 0.9942, 0.1452, 0.8812], ["O", 0.8486, 0.6281, 0.5951], ["O", 0.9796, 0.0679, 0.5412], ["Si", 0.2132, 0.4329, 0.3864], ["O", 0.3419, 0.279, 0.2796], ["Si", 0.4523, 0.2969, 0.7267], ["Si", 0.7776, 0.6488, 0.5456], ["O", 0.5538, 0.1124, 0.6604], ["O", 0.0466, 0.3168, 0.5794], ["O", 0.6933, 0.2769, 0.391], ["O", 0.5865, 0.4543, 0.736], ["O", 0.1611, 0.5936, 0.5874], ["O", 0.8645, 0.681, 0.4947], ["O", 0.2753, 0.9103, 0.8139], ["O", 0.8471, 0.9606, 0.2957], ["Si", 0.1489, 0.2581, 0.7468], ["O", 0.2105, 0.1593, 0.4323], ["O", 0.9774, 0.9333, 0.7734], ["O", 0.3569, 0.4311, 0.9037], ["O", 0.8829, 0.9967, 0.6285], ["Si", 0.8197, 0.942, 0.3533], ["O", 0.5842, 0.052, 0.4419], ["Si", 0.6799, 0.6173, 0.3567], ["Si", 0.1122, 0.9053, 0.6392], ["Si", 0.988, 0.8016, 0.7558], ["N", 0.4791, 0.1779, 0.7493], ["N", 0.6549, 0.6473, 0.8053], ["O", 0.8875, 0.4242, 0.5712], ["O", 0.9046, 0.385, 0.2289], ["O", 0.6712, 0.0862, 0.7415], ["O", 0.2424, 0.6744, 0.7713], ["Si", 0.8739, 0.6315, 0.4399], ["N", 0.2516, 0.8219, 0.3564], ["N", 0.0957, 0.0658, 0.2454], ["O", 0.9983, 0.5488, 0.8764], ["O", 0.9816, 0.5465, 0.658], ["O", 0.9645, 0.0178, 0.3849], ["O", 0.8009, 0.6376, 0.8849], ["O", 0.5209, 0.5017, 0.3395], ["Si", 0.5239, 0.6797, 0.7855], ["Si", 0.045, 0.4539, 0.5597], ["Si", 0.9771, 0.4155, 0.454], ["O", 0.2465, 0.6199, 0.6783], ["Si", 0.1308, 0.1313, 0.3797], ["Si", 0.6433, 0.2271, 0.3353], ["O", 0.5158, 0.0519, 0.3466], ["O", 0.4694, 0.8087, 0.3904], ["Si", 0.6895, 0.2221, 0.4477], ["Si", 0.2849, 0.3049, 0.4631], ["O", 0.3073, 0.2955, 0.7329], ["Si", 0.577, 0.9742, 0.391], ["O", 0.4532, 0.2939, 0.6604], ["O", 0.0734, 0.4793, 0.5019], ["O", 0.8437, 0.888, 0.8598], ["O", 0.0364, 0.9, 0.5876], ["Si", 0.2704, 0.8335, 0.7626], ["O", 0.6308, 0.2818, 0.4901], ["O", 0.4029, 0.6023, 0.827], ["Si", 0.8968, 0.5971, 0.8497], ["O", 0.233, 0.2427, 0.5877], ["Si", 0.2686, 0.5751, 0.733], ["N", 0.483, 0.2306, 0.5786], ["Si", 0.9254, 0.6707, 0.2926], ["O", 0.3239, 0.0234, 0.2745], ["Si", 0.3843, 0.583, 0.8852], ["Si", 0.5436, 0.3315, 0.5251], ["O", 0.0422, 0.1547, 0.7034], ["Si", 0.1509, 0.888, 0.8529], ["O", 0.3229, 0.4412, 0.4288], ["O", 0.2072, 0.08, 0.3419], ["Si", 0.5704, 0.2491, 0.6343], ["Si", 0.3456, 0.7335, 0.3486], ["O", 0.9978, 0.2396, 0.2886], ["O", 0.0009, 0.8958, 0.6825], ["O", 0.1089, 0.1908, 0.8002], ["Si", 0.9641, 0.0881, 0.26], ["O", 0.8463, 0.6652, 0.7369], ["O", 0.4038, 0.9117, 0.7269], ["O", 0.2511, 0.058, 0.6421], ["O", 0.1304, 0.814, 0.7347], ["O", 0.8947, 0.4983, 0.4435], ["O", 0.8515, 0.0628, 0.8007], ["O", 0.1723, 0.8001, 0.6385], ["O", 0.7143, 0.7767, 0.3645], ["O", 0.0144, 0.7552, 0.4135], ["O", 0.2837, 0.5685, 0.3499], ["O", 0.584, 0.6937, 0.8964], ["O", 0.9928, 0.6009, 0.3311], ["O", 0.1586, 0.4116, 0.7431], ["Si", 0.4992, 0.3953, 0.2923], ["O", 0.717, 0.3855, 0.6433], ["Si", 0.1573, 0.6678, 0.898], ["Si", 0.9264, 0.9981, 0.6861], ["O", 0.7478, 0.2181, 0.2972], ["O", 0.4114, 0.8225, 0.2963], ["O", 0.1075, 0.0057, 0.8543], ["Si", 0.5272, 0.0774, 0.7219], ["H", 0.6567, 0.5518, 0.2411], ["H", 0.9522, 0.3942, 0.1981], ["H", 0.001, 0.7662, 0.2145], ["H", 0.9296, 0.5894, 0.213], ["H", 0.6062, 0.727, 0.9303], ["H", 0.0743, 0.2351, 0.8724], ["H", 0.0236, 0.1108, 0.909], ["H", 0.4066, 0.3906, 0.8875]]}, "structure_after_r2scan": {"lattice_angstrom": [[11.0, 0.0, 0.0], [-5.5, 9.526, 0.0], [0.0, 0.0, 27.18]], "sites_fractional": [["Mo", 0.1426, 0.5909, 0.0657], ["S", 0.8078, 0.2561, 0.0077], ["S", 0.8066, 0.2579, 0.1225], ["Mo", 0.3076, 0.9246, 0.0667], ["S", 0.977, 0.5918, 0.0076], ["S", 0.9741, 0.5897, 0.1217], ["Mo", 0.1418, 0.0909, 0.0665], ["S", 0.8077, 0.7577, 0.0081], ["S", 0.8085, 0.7575, 0.1232], ["Mo", 0.3075, 0.4233, 0.0666], ["S", 0.9753, 0.0905, 0.0086], ["S", 0.9745, 0.0902, 0.1232], ["Mo", 0.4745, 0.7578, 0.0666], ["S", 0.1415, 0.4227, 0.0089], ["S", 0.1401, 0.4235, 0.1239], ["Mo", 0.4749, 0.2579, 0.0661], ["S", 0.1427, 0.9261, 0.0086], ["S", 0.1402, 0.9237, 0.1239], ["Mo", 0.6416, 0.5907, 0.0659], ["S", 0.3078, 0.2573, 0.009], ["S", 0.3086, 0.2572, 0.1241], ["Mo", 0.8079, 0.9238, 0.0659], ["S", 0.4732, 0.5905, 0.0094], ["S", 0.4753, 0.5908, 0.1238], ["Mo", 0.641, 0.0905, 0.0656], ["S", 0.3094, 0.7601, 0.0095], ["S", 0.3075, 0.7572, 0.1241], ["Mo", 0.8076, 0.4235, 0.0646], ["S", 0.4734, 0.0905, 0.0086], ["S", 0.4756, 0.0916, 0.1237], ["Mo", 0.9754, 0.7585, 0.0653], ["S", 0.64, 0.424, 0.0079], ["S", 0.6432, 0.4245, 0.123], ["Mo", 0.9739, 0.2569, 0.066], ["S", 0.6406, 0.9227, 0.0084], ["S", 0.6421, 0.925, 0.1236], ["O", 0.0863, 0.4493, 0.409], ["N", 0.2573, 0.6046, 0.9106], ["Si", 0.3712, 0.9592, 0.3104], ["Si", 0.7246, 0.7269, 0.8612], ["O", 0.7778, 0.9323, 0.7132], ["Si", 0.2413, 0.1324, 0.2794], ["Si", 0.0886, 0.78, 0.3603], ["N", 0.9687, 0.7118, 0.2322], ["N", 0.1626, 0.811, 0.9029], ["Si", 0.9129, 0.9457, 0.5766], ["O", 0.9977, 0.7424, 0.8188], ["O", 0.5877, 0.8492, 0.7848], ["O", 0.0259, 0.8486, 0.3209], ["O", 0.7774, 0.6254, 0.3084], ["O", 0.5789, 0.3248, 0.3103], ["Si", 0.8879, 0.2693, 0.258], ["O", 0.5724, 0.4999, 0.2397], ["Si", 0.1045, 0.2364, 0.5513], ["O", 0.6365, 0.5108, 0.5369], ["O", 0.7766, 0.8044, 0.5551], ["Si", 0.9736, 0.0304, 0.824], ["Si", 0.7063, 0.5574, 0.7709], ["O", 0.1757, 0.3087, 0.3588], ["Si", 0.7235, 0.9865, 0.7606], ["O", 0.8527, 0.2712, 0.4601], ["O", 0.7401, 0.0367, 0.3689], ["O", 0.4167, 0.3268, 0.492], ["O", 0.8676, 0.1408, 0.2209], ["Si", 0.856, 0.5068, 0.6181], ["O", 0.4255, 0.6125, 0.7368], ["O", 0.7775, 0.4917, 0.8084], ["Si", 0.3375, 0.2129, 0.6114], ["Si", 0.1434, 0.6502, 0.6431], ["O", 0.1733, 0.3116, 0.5003], ["O", 0.7421, 0.6031, 0.4073], ["O", 0.9872, 0.1438, 0.8806], ["O", 0.8442, 0.6366, 0.5962], ["O", 0.9826, 0.0781, 0.539], ["Si", 0.2234, 0.454, 0.386], ["O", 0.3523, 0.3016, 0.277], ["Si", 0.4475, 0.3014, 0.7256], ["Si", 0.7803, 0.6595, 0.5452], ["O", 0.5487, 0.1159, 0.6585], ["O", 0.0422, 0.3242, 0.5772], ["O", 0.7017, 0.2948, 0.389], ["O", 0.58, 0.4594, 0.7352], ["O", 0.16, 0.6, 0.5885], ["O", 0.8723, 0.6912, 0.4954], ["O", 0.2696, 0.916, 0.8128], ["O", 0.8537, 0.9771, 0.2921], ["Si", 0.1437, 0.2599, 0.7471], ["O", 0.2169, 0.1785, 0.4303], ["O", 0.9727, 0.932, 0.7736], ["O", 0.3558, 0.4253, 0.9012], ["O", 0.8843, 0.0069, 0.6265], ["Si", 0.83, 0.9627, 0.35], ["O", 0.5919, 0.0687, 0.4392], ["Si", 0.6925, 0.6381, 0.3553], ["Si", 0.1116, 0.9135, 0.637], ["Si", 0.9819, 0.7978, 0.7589], ["N", 0.4777, 0.1833, 0.7463], ["N", 0.6461, 0.6461, 0.8064], ["O", 0.8867, 0.4365, 0.5706], ["O", 0.9308, 0.4172, 0.2312], ["O", 0.6665, 0.0858, 0.7392], ["O", 0.2379, 0.6784, 0.7722], ["Si", 0.8831, 0.6487, 0.4396], ["N", 0.2635, 0.8477, 0.3563], ["N", 0.1051, 0.0864, 0.2438], ["O", 0.9863, 0.5428, 0.8766], ["O", 0.9785, 0.5545, 0.6582], ["O", 0.9755, 0.0423, 0.3811], ["O", 0.794, 0.6372, 0.8851], ["O", 0.5329, 0.5236, 0.338], ["Si", 0.5174, 0.6816, 0.7863], ["Si", 0.0435, 0.4643, 0.5593], ["Si", 0.9829, 0.4312, 0.453], ["O", 0.2407, 0.6236, 0.6795], ["Si", 0.142, 0.1547, 0.3771], ["Si", 0.6531, 0.2478, 0.3329], ["O", 0.5269, 0.072, 0.3435], ["O", 0.4809, 0.8285, 0.3874], ["Si", 0.6957, 0.2386, 0.4457], ["Si", 0.2895, 0.3217, 0.4623], ["O", 0.3016, 0.2976, 0.7321], ["Si", 0.5876, 0.9938, 0.388], ["O", 0.4503, 0.3013, 0.6592], ["O", 0.0753, 0.4948, 0.5017], ["O", 0.8358, 0.8879, 0.86], ["O", 0.0364, 0.907, 0.5849], ["Si", 0.2648, 0.8367, 0.7621], ["O", 0.6348, 0.2966, 0.4879], ["O", 0.3972, 0.6095, 0.8282], ["Si", 0.8871, 0.5935, 0.8501], ["O", 0.233, 0.2547, 0.5867], ["Si", 0.2621, 0.5772, 0.7342], ["N", 0.4852, 0.2432, 0.5773], ["Si", 0.9404, 0.6956, 0.2924], ["O", 0.3336, 0.0448, 0.2724], ["Si", 0.3747, 0.5761, 0.8856], ["Si", 0.5467, 0.3436, 0.5239], ["O", 0.0376, 0.1594, 0.7032], ["Si", 0.1471, 0.8872, 0.8533], ["O", 0.3309, 0.461, 0.4291], ["O", 0.2209, 0.1044, 0.3399], ["Si", 0.5679, 0.2554, 0.6338], ["Si", 0.3535, 0.7551, 0.3471], ["O", 0.0054, 0.2556, 0.2899], ["O", 0.0015, 0.905, 0.6795], ["O", 0.1049, 0.1896, 0.8001], ["Si", 0.9731, 0.1085, 0.2584], ["O", 0.8397, 0.6674, 0.7374], ["O", 0.397, 0.9147, 0.7259], ["O", 0.2516, 0.0659, 0.6387], ["O", 0.1217, 0.8118, 0.7347], ["O", 0.9016, 0.5139, 0.4406], ["O", 0.8469, 0.0618, 0.7994], ["O", 0.1713, 0.8077, 0.6379], ["O", 0.7273, 0.7978, 0.3624], ["O", 0.0254, 0.7742, 0.4146], ["O", 0.2904, 0.59, 0.3497], ["O", 0.5778, 0.6948, 0.8975], ["O", 0.0086, 0.6263, 0.3307], ["O", 0.1525, 0.4135, 0.7445], ["Si", 0.5094, 0.417, 0.2908], ["O", 0.7152, 0.3903, 0.6435], ["Si", 0.1474, 0.6573, 0.8976], ["Si", 0.925, 0.0032, 0.6844], ["O", 0.758, 0.2424, 0.2941], ["O", 0.4151, 0.8406, 0.2941], ["O", 0.0994, 0.0015, 0.8552], ["Si", 0.5232, 0.0794, 0.7201], ["H", 0.6654, 0.5802, 0.2402], ["H", 0.0053, 0.4473, 0.2073], ["H", 0.0176, 0.8093, 0.2173], ["H", 0.9484, 0.6336, 0.2086], ["H", 0.6019, 0.7425, 0.9291], ["H", 0.0786, 0.2281, 0.8784], ["H", 0.986, 0.0963, 0.9108], ["H", 0.4154, 0.3941, 0.8869]]}, "definitions": "The barrier for holes is the channel's valence edge less the insulator's, and that for electrons is the insulator's conduction edge less the channel's. By our own rule, the glass's valence edge passes over one filled level for every 20 anions, which in oxides usually puts it 0.2 to 0.7 eV under the highest, and with nitrogen can put it further. Its conduction edge passes over up to as many empty levels that are spread over fewer than ten atoms.", "run_times": ["r²SCAN and HSE06 on the channel in our DFT code, 2 runs (3 to 12 atoms): 8 to 30 s each on 16 vCPUs (AMD EPYC, Intel Xeon).", "melt, quench and vibrations of the glass with PET-MAD, 6 runs (119 atoms): 1,652 to 2,579 s each on 4 vCPUs (AMD EPYC).", "r²SCAN relaxation of the glass in our DFT code, 6 runs (119 atoms): 101 to 241 s each on 16 vCPUs (AMD EPYC, Intel Xeon).", "levels of the glass in our DFT code, once with HSE06 and twice with dielectric-dependent PBE0, 6 runs (119 atoms): 208 to 285 s each on 16 vCPUs (AMD EPYC).", "melt and quench of the film with PET-MAD, 16 runs (140 atoms): 854 to 2,602 s each on 4 vCPUs (AMD EPYC, Intel Xeon).", "relaxation of the sheet on the film with PET-MAD and D3, 16 runs (176 atoms): 262 to 558 s each on 4 vCPUs (Intel Xeon).", "r²SCAN+rVV10 relaxation of the stack in our DFT code, 16 runs (176 atoms): 67 to 221 s each on 16 vCPUs (AMD EPYC, Intel Xeon)."]}